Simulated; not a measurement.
{"formula": "SrZnBe2F8", "space_group": "C2/m", "property": "electric field gradients and quadrupole couplings", "method": {"name": "r²SCAN", "program": "dft", "known_error": "In our tests on 74 crystals, 83 quadrupole couplings of various elements lay typically 10% from the measured ones, and within 25% four times in five, though small ones can be far off."}, "notes": ["The gradients are for atoms at rest. Vzz is the tensor's principal value of largest size. A coupling is the size of eQVzz/h, for the isotope's tabulated quadrupole moment Q (Stone, IAEA, INDC(NDS)-0833, 2021). A site's number counts its element's sites in the structure's order.", "The remaining notes are on the crystal's structure and ground state.", "The gap of a halide in r²SCAN is typically 25 to 35% too narrow, by our tests."], "values": {"sites": {"Sr": {"Vzz_1e21_V_per_m2": -9.02, "asymmetry": 0.22, "isotope": "87Sr", "quadrupole_coupling_size_MHz": 66.6, "highest_NQR_line_MHz": 11.1}, "Zn": {"Vzz_1e21_V_per_m2": -5.31, "asymmetry": 0.42, "Vzz_axis": "towards a neighbouring F", "isotope": "67Zn", "quadrupole_coupling_size_MHz": 15.7, "highest_NQR_line_MHz": 4.55}, "Be": {"Vzz_1e21_V_per_m2": -0.141, "asymmetry": 0.12, "isotope": "9Be", "quadrupole_coupling_size_MHz": 0.181, "highest_NQR_line_MHz": 0.091}, "F1": {"Vzz_1e21_V_per_m2": 10.0, "asymmetry": 0.43}, "F2": {"Vzz_1e21_V_per_m2": 5.1, "asymmetry": 0.06}, "F3": {"Vzz_1e21_V_per_m2": 6.23, "asymmetry": 0.69}}}, "structure": {"cell": {"a": 7.822, "b": 5.291, "c": 7.295, "beta": 94.27}, "sites": [["Sr", "2a", 0, 0, 0], ["Zn", "2c", 0, 0, 0.5], ["Be", "4i", 0.3748, 0, 0.721], ["F", "4i", 0.2461, 0, 0.5546], ["F", "4i", 0.3018, 0, 0.9133], ["F", "8j", 0.0131, 0.2561, 0.2857]], "relaxed_in": "r²SCAN", "starting_structure": "a calculated one from the Alexandria database"}, "ground_state": {"method": "r²SCAN", "program": "dft", "energy_above_hull_meV_per_atom": 38, "magnetic_order": "none"}, "run_times": {"this_property": ["r²SCAN single point with electric field gradients (12 atoms, 256 k-points): 17 s on 4 vCPUs (Intel Xeon)."]}}